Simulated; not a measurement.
{"formula": "Na2CuFeF7", "space_group": "C2/c", "property": "orbital make-up of the electronic states", "method": {"name": "r²SCAN+U (U = 3 eV on Cu and 2.5 eV on Fe), with Löwdin's projections of the states", "program": "our DFT code", "known_error": "In our tests on eleven compounds of Cr to Ni, VASP's U, which acts on other orbitals than our DFT code's, gave the d states 1 to 9 points more of the valence edge, in one made the lowest empty state another band's, and moved the d states' centre up by up to 0.4 eV and the anion's p down by up to 0.6 in the five where those were compared, while another choice of orbitals often changes a share by 10 to 60% of itself."}, "notes": ["Our DFT code projects the states on free atoms' orbitals, made orthogonal by Löwdin's method, and our own script averages over energy, so counts and shares are approximate.", "A shell's centre is the mean energy of the middle 80% of its filled states, over all its element's atoms, and its marks are the means around their 10% and 90% points. Its count includes its share of the bonds, so a formally empty shell has one too.", "What a shell has below the lowest energy that is counted, as in the 2s bands of N, O and F, is left out, so its count can be short.", "Energies are from the valence-band top, and states are counted down to −12 eV. A shell may have gaps between its marks, so its centre is a mean and needn't be a level. Weight in a distant band can pull a mark far out, and the centre too.", "The U lowers the filled states of the shell that it acts on and raises the empty ones, so these figures depend on its size.", "The shares of the highest filled and the lowest empty state are means over any states that are degenerate with them. Those within 0.3 eV can differ, since a flatter band nearby can outweigh that state.", "The rest of the states lies in shells that aren't named, such as most elements' outer s, or in no orbital, as between the atoms. Most metals' empty p shells aren't projected on, so their neighbours' counts and shares take in part of that weight.", "The remaining notes are on the crystal's structure and ground state.", "In our tests on five chlorides and bromides, the gap in r²SCAN with a U was up to 1.5 eV too narrow. We have tested no fluoride, whose gap may be several eV too narrow.", "r²SCAN+U can choose the wrong magnetic order, or give one to a crystal that really has none.", "Where Cu is beyond divalent, the gap and the moments can be false: r²SCAN with a U gave both to LaCuO₃, whose films are paramagnetic metals (Wang et al., arXiv:2504.07369, 2025)."], "caution": "The crystal's structure or ground state is in some doubt; see the notes after the results.", "values": {"filled_shells": {"Cu 3d": {"electrons_per_atom": 9.1, "centre_eV": -2.91, "lower_mark_eV": -5.4, "upper_mark_eV": -0.8}, "Fe 3d": {"electrons_per_atom": 5.5, "centre_eV": -5.97, "lower_mark_eV": -7.2, "upper_mark_eV": -2.2}, "F 2p": {"electrons_per_atom": 5.7, "centre_eV": -3.14, "lower_mark_eV": -5.3, "upper_mark_eV": -1.7}}, "shares_within_0.3_eV_of_the_valence_band_top_percent": {"Cu 3d": 54, "F 2p": 41, "Fe 3d": 3, "the rest": 2}, "shares_within_0.3_eV_of_the_conduction_band_bottom_percent": {"Fe 3d": 62, "Cu 3d": 27, "F 2p": 9, "the rest": 2}, "shares_of_the_highest_filled_state_percent": {"Cu 3d": 53, "F 2p": 42, "Fe 3d": 3, "the rest": 2}, "shares_of_the_lowest_empty_state_percent": {"Cu 3d": 83, "F 2p": 13, "the rest": 4}, "other_spins_edge_below_the_valence_band_top_eV": 0.47, "other_spins_edge_above_the_conduction_band_bottom_eV": 0.21, "top_and_bottom_have_opposite_spins": false}, "structure": {"cell": {"a": 12.501, "b": 7.293, "c": 12.89, "beta": 110.26}, "sites": [["Na", "4a", 0, 0, 0], ["Na", "4e", 0, 0.2332, 0.25], ["Na", "8f", 0.2479, 0.4588, 0.2501], ["Cu", "4b", 0, 0.5, 0], ["Cu", "4c", 0.25, 0.25, 0], ["Fe", "4d", 0.25, 0.25, 0.5], ["Fe", "4e", 0, 0.7585, 0.25], ["F", "8f", 0.0476, 0.047, 0.6738], ["F", "8f", 0.0542, 0.4349, 0.6792], ["F", "8f", 0.0896, 0.3113, 0.4611], ["F", "8f", 0.1218, 0.3308, 0.049], ["F", "8f", 0.1581, 0.2319, 0.8504], ["F", "8f", 0.2039, 0.0136, 0.5366], ["F", "8f", 0.2094, 0.1981, 0.3418]], "relaxed_in": "r²SCAN+U (U = 3 eV on Cu and 2.5 eV on Fe)", "starting_structure": "a measured one from the Crystallography Open Database"}, "ground_state": {"method": "r²SCAN+U", "program": "our DFT code", "energy_above_hull_meV_per_atom": 7, "magnetic_order": "ferrimagnetic", "kind_of_order_is_decided_in_this_method": false}, "notes_on_the_results": {"notes": ["The remaining notes are on the crystal's structure and ground state.", "The magnetic order is undecided, since the lowest states are too close to rank with confidence.", "The gap depends on the order: in r²SCAN+U and on the same k-points, another state, with opposed spins and no net moment, has a gap that is 0.11 eV wider.", "The electrons with a U may settle in several states, and this is the lowest that a search found in this cell."]}, "run_times": {"this_property": ["Our DFT code, r²SCAN+U single point with density of states (44 atoms, 5×5×5 k-mesh, 10×10×10 k-mesh for the density of states, spin-polarised): 16 min on 16 vCPUs (Intel Xeon)."]}}